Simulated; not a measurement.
{"formula": "MnGeO3", "space_group": "Pbca", "property": "relaxed structure and ground state", "method": {"name": "r²SCAN", "program": "dft", "in_general": "The crystal is relaxed with density functional theory in a plane-wave PAW code, using r²SCAN, a meta-GGA functional, with spin. DFT starts from a learned potential's guess (PET-MAD or PET-OMat) where that lies near the starting structure, and from the starting structure too where the guess goes far. A few collinear magnetic orders are tried wherever a moment survives, and the relaxation keeps the starting symmetry unless such an order lowers it. All this is at 0 K, for perfectly ordered crystals, without zero-point energy, spin–orbit coupling, a Hubbard U or long-range dispersion forces."}, "values": {"volume_Å3_per_atom": 12.2, "density_g_per_cm3": 4.78, "formation_energy_eV_per_atom": -1.885, "cohesive_energy_eV_per_atom": 5.01, "band_gap_eV": 1.17, "least_direct_gap_eV": 1.21, "magnetic_order": "antiferromagnetic", "net_spin_moment_μB_per_formula_unit": 0.0, "largest_atomic_spin_moment_μB": 4.15}, "structure": {"cell": {"a": 5.466, "b": 19.298, "c": 9.253}, "sites": [["Mn", "8c", 0.1388, 0.1234, 0.153], ["Mn", "8c", 0.149, 0.1225, 0.5143], ["Ge", "8c", 0.0385, 0.7292, 0.6573], ["Ge", "8c", 0.2018, 0.0277, 0.8368], ["O", "8c", 0.0255, 0.6808, 0.1609], ["O", "8c", 0.0461, 0.6897, 0.4899], ["O", "8c", 0.1113, 0.5551, 0.6861], ["O", "8c", 0.1772, 0.569, 0.9851], ["O", "8c", 0.1783, 0.1937, 0.722], ["O", "8c", 0.1971, 0.5628, 0.3388]], "relaxed_in": "r²SCAN", "starting_structure": "a calculated one from the Materials Project", "before_relaxation": {"space_group": "Pbca", "cell": {"a": 5.474, "b": 19.251, "c": 9.21}, "sites": [["Mn", "8c", 0.1404, 0.1235, 0.1537], ["Mn", "8c", 0.1486, 0.1225, 0.5171], ["Ge", "8c", 0.0368, 0.7293, 0.6567], ["Ge", "8c", 0.1989, 0.0273, 0.8374], ["O", "8c", 0.0247, 0.6803, 0.16], ["O", "8c", 0.0458, 0.6894, 0.4887], ["O", "8c", 0.1146, 0.555, 0.6852], ["O", "8c", 0.1773, 0.5692, 0.9854], ["O", "8c", 0.1793, 0.1936, 0.7212], ["O", "8c", 0.1948, 0.5635, 0.3398]]}}, "notes_on_the_results": {"notes": ["Relaxed MnGeO₃: space group Pbca, 80 atoms in the primitive cell, 12.20 Å³ per atom, 4.78 g/cm³", "Neighbours: Mn1 has 6 O at 2.10 to 2.26 Å [MnO₆ octahedron, angles 80 to 99°]. Mn2 has 6 O at 2.06 to 2.44 Å [MnO₆ octahedron, uneven bonds, angles 71 to 110°]. Ge1 and Ge2 have 4 O at 1.72 to 1.81 Å [GeO₄ tetrahedron, angles 96 to 117°]. O1 and O6 have 1 Ge at 1.74 to 1.75 Å and 3 Mn at 2.14 to 2.26 Å. O2 and O4 have 1 Ge at 1.72 to 1.73 Å and 2 Mn at 2.06 to 2.13 Å. O3 and O5 have 2 Ge at 1.77 to 1.81 Å (123 to 130° apart) and 1 Mn at 2.37 to 2.44 Å. The shortest Mn–Ge distance is 2.98 Å, Mn–Mn 3.09 Å and Ge–Ge 3.17 Å.", "Formation energy: −1.885 eV per atom, from antiferromagnetic δ-Mn (space group Im-3m, lower in r²SCAN than its usual form), Ge (space group Fd-3m) and O₂ molecules.", "Magnetism: antiferromagnetic, with no net moment. Spins are opposed in all of the Mn1–Mn2 pairs at 3.09 Å and in all at 3.19 Å. The spins form (120) layers 1.0 to 1.4 Å apart, two up and two down. The moments within atomic spheres, whose radii are about 0.4 of each atom's shortest bond and so grow with it, are Mn1 ±4.15, Mn2 ±4.11 μB.", "This is the lowest state found from 83 collinear starts. On the structure relaxed from parallel spins, rougher runs with fewer k-points give the states these energies in meV per Mn, by the share of pairs that are opposed: this order (all of Mn1–Mn2 at 3.13 Å, all of Mn1–Mn1 at 3.27 Å, all of Mn2–Mn2 at 5.00 Å and half of Mn1–Mn2 at 5.05 Å), −14.0; all of Mn1–Mn2 at 3.13 Å, all of Mn1–Mn1 at 3.27 Å, all of Mn2–Mn2 at 5.00 Å and none of Mn1–Mn2 at 5.05 Å, −13.9; all of Mn1–Mn2 at 3.13 Å, half of Mn1–Mn1 at 3.27 Å, all of Mn2–Mn2 at 5.00 Å and 1/4 of Mn1–Mn2 at 5.05 Å, −13.4; parallel, 0. With each relaxed and with the full k-points, this state lies 15.2 meV per Mn below parallel spins. The list leaves out further states, from −13.4 up.", "Band gap (r²SCAN): 1.17 eV, indirect, from the zone-boundary point k = (0.5, 0, 0) to Γ. The least direct gap is 1.21 eV, at Γ. Here k is in the reciprocal axes of the conventional cell."]}, "run_times": {"this_calculation": ["The learned potential PET-OMat, first guess at the structure, which DFT may not use (80 atoms): 13 s on 4 vCPUs (AMD EPYC).", "r²SCAN single point, 91 runs (spin-polarised): from 16 s (80 atoms, 12 k-points, light settings) to 5.9 min (80 atoms, 40 k-points) on 16 vCPUs, summing to 80 min.", "r²SCAN relaxation, 4 runs (80 atoms, spin-polarised): from 45 s to 4.2 min (both of those: 12 k-points, 5 steps) on 16 vCPUs, summing to 8.3 min.", "r²SCAN single point with band energies, 3 runs (80 atoms, 40 k-points, spin-polarised): from 3.0 min (bands at 9 k-points) to 8.0 min (bands at 6 k-points) on 16 vCPUs (Intel Xeon), summing to 15 min.", "Together these used 28 vCPU-hours."]}}